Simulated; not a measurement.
{"formula": "C16H16N2O4", "space_group": "P-1", "property": "effective masses", "method": {"name": "r²SCAN+rVV10 without spin–orbit coupling or phonons, as the bare bands' conductivity masses, averaged over each edge's carriers at 300 K", "program": "The DFT code and BoltzTraP2 26.3.1"}, "notes": ["A carrier's mass is the harmonic mean over directions.", "The distance to the next band is the least at one k-point, among the states within 0.1 eV of the edge.", "A density-of-states mass gives the effective density of states at 300 K, and can lie under the conductivity mass where a band isn't parabolic.", "Coordinates of k are in the reciprocal axes of the conventional cell.", "The remaining notes are on the crystal's structure and ground state.", "In a crystal of molecules, the gap in r²SCAN+rVV10 was typically 35 to 45% narrower than by G₀W₀ in our tests."], "caution": "Some of these results are doubtful; see the notes after them.", "structure": {"cell": {"a": 4.393, "b": 4.954, "c": 15.203, "alpha": 90.03, "beta": 83.06, "gamma": 88.91}, "sites": [["C", "2i", 0.0383, 0.4246, 0.2344], ["C", "2i", 0.0374, 0.5729, 0.8522], ["C", "2i", 0.0915, 0.237, 0.087], ["C", "2i", 0.2497, 0.2292, 0.2596], ["C", "2i", 0.2962, 0.0401, 0.1115], ["C", "2i", 0.3323, 0.2392, 0.3508], ["C", "2i", 0.3738, 0.0385, 0.1969], ["C", "2i", 0.3771, 0.9499, 0.536], ["H", "2i", 0.0292, 0.2405, 0.0201], ["H", "2i", -0.0122, 0.4288, 0.6514], ["H", "2i", 0.2014, 0.4227, 0.8701], ["H", "2i", 0.1761, 0.0836, 0.539], ["H", "2i", 0.3118, 0.7457, 0.5201], ["H", "2i", 0.3945, 0.8895, 0.0641], ["H", "2i", 0.405, 0.1059, 0.6642], ["H", "2i", 0.463, 0.1125, 0.7852], ["O", "2i", 0.0919, 0.392, 0.707], ["O", "2i", 0.2299, 0.4264, 0.4027], ["N", "2i", 0.4813, 0.9527, 0.6229]], "relaxed_in": "r²SCAN+rVV10", "starting_structure": "a measured one from the Crystallography Open Database"}, "values": {"electron_mass_mₑ": 2.6, "electron_masses_by_direction_mₑ": {"at 20° from the normal to the ac plane": 1.8, "at 16° from a": 2.4, "at 11° from the normal to the ab plane": 5.3}, "electron_density_of_states_mass_mₑ": 2.3, "effective_density_of_conduction_states_at_300_K_per_cm3": 8.6e+19, "conduction_bottom_at": "zone-boundary point k = (0, 0.5, 0)", "distance_to_the_next_conduction_band_eV": 0.02, "hole_mass_mₑ": 4.0, "hole_masses_by_direction_mₑ": {"at 11° from b": 1.9, "at 12° from a": 5.3, "normal to the ab plane": 25}, "hole_density_of_states_mass_mₑ": 4.5, "effective_density_of_valence_states_at_300_K_per_cm3": 2.4e+20, "valence_top_at": "zone-boundary point k = (0.5, 0.5, 0.5)", "distance_to_the_next_valence_band_eV": 0.0}, "ground_state": {"method": "r²SCAN+rVV10", "program": "dft", "energy_above_hull_meV_per_atom": 163, "magnetic_order": "none"}, "notes_on_the_results": {"notes": ["The remaining notes are on the crystal's structure and ground state.", "Its volume ends 7% smaller than in the measured structure from which it began. The calculation leaves out thermal and zero-point expansion."], "on_the_method": {"known_error": "We have no test on crystals of molecules or on bands as narrow as its holes', whose masses depend strongly on the functional, and whose real carriers often hop as small polarons."}}, "run_times": {"this_property": ["r²SCAN+rVV10 single point with band energies, 5 runs (38 atoms, 36 k-points): from 8 s (bands at 52 k-points) to 51 s (bands at 320 k-points) on 16 vCPUs (Intel Xeon), summing to 2.0 min.", "BoltzTraP2, band interpolation and Boltzmann transport (38 atoms, 5 bands, 388 irreducible k-points): 5 s on 4 vCPUs (AMD EPYC).", "Together these used 33 vCPU-minutes."]}}